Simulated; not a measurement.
{"material": "amorphous SiO₂/largely crystalline HfO₂ with an oxide layer of 75% La and 25% Al", "family": "dipole layers between amorphous silica and largely crystalline hafnia", "design": {"dopant": "La", "codopant": "Al", "share": 25}, "added_cations_1e14_per_cm2": {"Al": 1.81, "La": 5.44}, "method": "Learned potentials made this structure. NEP89 quenched the two films, and PET-MAD relaxed them, and then, with every mass set to 25 u, melted the middle of the stack at 5000 K, held it at 3200 K for 4.5 ps, cooled it to 1400 K in 9 ps and then to 100 K, and relaxed it. r²SCAN at 500 eV (PAW, Γ point, dipole correction) then relaxed it for up to 12 steps, towards 0.12 eV/Å. Atoms tagged 0 stayed where the potentials put them, and those tagged 2 moved as one body. The undoped stacks' and crystalline oxides' values were calculated beforehand in the DFT code, with the same PAW files. A threshold shift is the vacuum step of a blank, which is the same stack with a layer of HfO₂, less this stack's.", "check_against_measurements": "This method missed its check: for six elements, differences between mean shifts were 0.32 V off, where 0.25 was allowed and predicting no change gives 0.44. That supports a large change's direction, and not its size. The other quantities are unchecked. Measured with Al alone, in other stacks: +40 mV for each 10¹⁴/cm² (Suarez-Segovia et al., IEEE Electron Device Letters), and +0.12 V for 0.56 nm of its oxide (Zheng et al., IEEE Transactions on Electron Devices, 2022).", "limits": "There is no silicon channel, gate metal or fixed charge, and the layer was put at the interface by hand. The potentials have no explicit long-range electrostatics. PET-MAD's energies favour large dipoles more than r²SCAN's do, so it probably exaggerates differences between layers. The slab's free faces can set its gap. The melt's height is fixed by an assumed volume for each oxide, which the added thickness mostly repeats.", "note": "This is one small glass. Its step scatters from glass to glass by 0.6 to 1.2 V, depending on the layer, so only the mean of many is a prediction. A state's shares are as the DFT code divides it among the atoms, and another division would give other shares.", "zero_of_the_shifts": "The blank only adds HfO₂ to HfO₂, which should shift nothing, yet its vacuum step lies 0.26 ± 0.05 V from that of the stack with no layer, for an unknown cause. So the zero of these shifts is unsure by about that much, and those from the blank were mostly more negative than the measured ones.", "threshold_shift_of_all_cells_V": {"mean": -0.486, "standard_error": 0.073, "cells": 128, "mean_from_the_stack_with_no_layer": -0.221}, "r2SCAN": {"vacuum_step_hafnia_less_silica_eV": -0.207, "slab_gap_eV": 4.317, "highest_filled_state_shares": {"O": 0.95, "Si": 0.0, "Hf": 0.04, "La": 0.0, "Al": 0.0}, "lowest_empty_state_shares": {"O": 0.55, "Si": 0.17, "Hf": 0.01, "La": 0.24, "Al": 0.02}, "threshold_shift_V": -1.622, "largest_force_left_eV_per_angstrom": 0.092, "dopants": {"Al": {"effective_coordination_number": 3.67, "oxygen_bond_angstrom": 1.746, "share_of_its_oxygens_on_Si": 0.62, "share_of_its_oxygens_on_Hf": 0.38}, "La": {"effective_coordination_number": 6.05, "oxygen_bond_angstrom": 2.473, "share_of_its_oxygens_on_Si": 0.46, "share_of_its_oxygens_on_Hf": 0.64}}, "Si_O_Si_bridges": 41, "oxygens_on_one_Si": 14, "O_O_bonds": 0}, "structure_from_the_learned_potentials": {"cell_angstrom": [10.5, 10.5, 29.0], "elements": "O O Si O O Si O O O O Si Si O Si O O Si Si Si O Si O O O Si Si O O O O Si Si O O O O Si O O O O O Si O Si Si O Si O O O O Si O O O O O O O O Si O Si Si Si O O Si O O O O O Hf O O O O O O Hf Hf Hf Hf O Hf Hf O O O O O O O Hf O Hf O O O O O O Hf O Hf Hf O O Hf O Hf O O O O O Hf Hf Hf O O Hf O O O Hf O O O Hf Hf O O Hf O O O O Hf Hf O O La La La O Al O La O O O O O La O O La O O Al O", "tags": "10011100110111100111001010010100011010000001010000110001011001111111010121122121211112211111222221211221122211222122111111112222111221221211222211111111111111111111", "positions_angstrom": [[8.838, 3.404, 9.57], [4.109, 6.675, 7.345], [1.584, 4.051, 7.868], [5.58, 6.854, 15.877], [6.27, 3.523, 10.518], [1.284, 5.613, 10.654], [2.352, 7.379, 5.592], [8.678, 5.124, 7.485], [3.496, 9.279, 9.622], [8.231, 4.413, 11.884], [1.629, 8.667, 6.312], [8.917, 5.962, 11.951], [9.542, 9.298, 12.019], [2.076, 8.48, 9.489], [6.431, 6.925, 18.308], [1.655, 8.47, 7.939], [7.398, 9.168, 8.401], [0.681, 9.645, 11.91], [6.444, 0.623, 11.542], [1.149, 2.981, 13.657], [3.836, 0.393, 6.17], [2.869, 3.189, 7.4], [10.216, 5.856, 10.914], [0.127, 3.354, 7.704], [2.366, 3.908, 13.059], [7.943, 5.652, 6.121], [7.91, 9.407, 5.301], [2.044, 6.921, 10.055], [6.96, 10.434, 7.481], [1.016, 9.328, 10.363], [5.672, 6.67, 7.765], [6.789, 10.482, 5.86], [5.194, 10.15, 5.62], [2.897, 1.402, 9.922], [1.344, 8.722, 13.032], [5.534, 3.272, 6.526], [8.169, 8.824, 11.28], [0.074, 8.82, 5.824], [6.182, 8.06, 8.46], [6.534, 6.389, 6.434], [7.602, 4.289, 5.249], [2.514, 9.981, 5.918], [3.943, 3.288, 6.171], [5.39, 0.523, 10.267], [9.007, 8.393, 6.027], [5.021, 6.808, 17.41], [3.984, 0.674, 7.776], [2.973, 6.073, 6.339], [8.116, 2.613, 7.152], [3.692, 1.853, 5.416], [7.731, 1.659, 11.241], [1.54, 4.257, 9.61], [9.042, 3.619, 8.0], [3.614, 4.779, 5.517], [7.008, 1.477, 5.216], [3.361, 4.451, 14.222], [8.846, 6.849, 5.474], [5.27, 5.595, 11.653], [6.932, 9.609, 12.003], [8.65, 8.45, 7.625], [5.913, 5.393, 8.733], [3.973, 0.342, 9.391], [0.883, 9.14, 16.54], [7.828, 3.23, 10.796], [1.017, 1.305, 13.83], [5.346, 4.865, 10.206], [8.042, 7.206, 11.247], [3.966, 4.246, 9.723], [7.038, 2.917, 5.986], [8.036, 9.52, 9.817], [1.665, 5.462, 7.09], [0.958, 0.714, 12.295], [0.411, 6.066, 23.778], [5.914, 1.164, 12.972], [0.17, 3.176, 18.281], [8.051, 7.808, 21.769], [5.331, 0.812, 21.964], [8.892, 4.31, 17.9], [8.096, 2.556, 23.723], [3.232, 0.643, 18.0], [0.406, 2.567, 23.783], [6.336, 10.464, 14.878], [3.01, 7.976, 19.641], [6.382, 2.69, 16.622], [4.086, 4.181, 19.258], [0.404, 9.569, 23.784], [6.803, 4.307, 23.351], [7.776, 7.941, 19.558], [8.723, 6.121, 20.129], [4.008, 5.514, 17.581], [2.297, 0.987, 14.769], [5.568, 0.138, 16.812], [8.051, 4.305, 21.765], [8.095, 9.553, 23.729], [5.33, 4.312, 21.961], [1.553, 7.818, 23.355], [0.081, 0.814, 21.967], [2.272, 1.031, 19.699], [2.801, 7.824, 21.768], [0.093, 2.245, 16.606], [1.377, 7.303, 18.557], [8.051, 0.804, 21.771], [5.33, 7.815, 21.963], [7.729, 1.489, 15.632], [0.09, 9.163, 18.343], [0.079, 7.817, 21.968], [4.215, 2.563, 22.25], [6.802, 7.808, 23.354], [6.85, 9.854, 19.403], [0.332, 1.156, 19.087], [1.551, 0.817, 23.358], [8.1, 6.052, 23.724], [9.466, 2.562, 22.252], [4.243, 2.199, 20.102], [5.654, 2.56, 23.778], [2.847, 9.569, 23.728], [5.084, 2.207, 15.176], [9.162, 2.707, 20.033], [7.926, 4.356, 19.672], [1.522, 6.437, 16.76], [8.492, 0.755, 19.412], [6.959, 1.83, 18.575], [2.733, 7.278, 15.393], [5.251, 0.562, 18.783], [2.802, 4.315, 21.765], [2.852, 6.067, 23.719], [2.849, 2.57, 23.726], [9.468, 6.061, 22.252], [2.085, 3.077, 19.042], [6.051, 4.401, 19.308], [3.873, 6.124, 20.135], [9.464, 9.564, 22.255], [6.8, 0.807, 23.355], [4.771, 9.255, 14.397], [5.658, 6.061, 23.775], [4.219, 6.064, 22.246], [9.135, 0.093, 17.571], [0.08, 4.312, 21.967], [1.332, 4.517, 17.094], [9.295, 9.45, 20.102], [1.556, 4.315, 23.353], [4.214, 9.564, 22.253], [5.653, 9.56, 23.781], [2.802, 0.821, 21.771], [9.99, 8.469, 14.533], [5.625, 3.513, 13.4], [3.154, 9.658, 16.066], [4.159, 9.7, 20.1], [2.992, 3.033, 10.379], [7.784, 9.188, 14.936], [2.855, 2.867, 16.203], [4.636, 2.928, 17.649], [6.817, 4.27, 15.525], [10.192, 0.651, 14.537], [9.135, 6.382, 13.461], [9.004, 7.87, 18.04], [4.336, 7.107, 13.883], [4.084, 8.086, 17.873], [1.614, 9.524, 19.68], [8.041, 6.123, 16.351], [3.303, 2.999, 12.102], [1.885, 5.146, 12.092], [9.392, 1.066, 16.075], [10.274, 6.586, 15.943]]}, "structure_after_r2SCAN": {"cell_angstrom": [10.5, 10.5, 29.0], "elements": "O O Si O O Si O O O O Si Si O Si O O Si Si Si O Si O O O Si Si O O O O Si Si O O O O Si O O O O O Si O Si Si O Si O O O O Si O O O O O O O O Si O Si Si Si O O Si O O O O O Hf O O O O O O Hf Hf Hf Hf O Hf Hf O O O O O O O Hf O Hf O O O O O O Hf O Hf Hf O O Hf O Hf O O O O O Hf Hf Hf O O Hf O O O Hf O O O Hf Hf O O Hf O O O O Hf Hf O O La La La O Al O La O O O O O La O O La O O Al O", "tags": "10011100110111100111001010010100011010000001010000110001011001111111010121122121211112211111222221211221122211222122111111112222111221221211222211111111111111111111", "positions_angstrom": [[8.782, 3.387, 9.554], [4.109, 6.675, 7.345], [1.584, 4.051, 7.868], [4.913, 6.898, 15.543], [6.216, 3.599, 10.585], [1.157, 5.724, 10.532], [2.352, 7.379, 5.592], [8.678, 5.124, 7.485], [3.489, 9.304, 9.652], [8.228, 4.525, 11.792], [1.629, 8.667, 6.312], [8.884, 6.059, 11.764], [9.509, 9.283, 11.913], [2.052, 8.557, 9.476], [5.84, 7.106, 17.965], [1.655, 8.47, 7.939], [7.398, 9.168, 8.401], [0.607, 9.759, 11.743], [6.372, 0.712, 11.542], [0.676, 3.14, 13.414], [3.836, 0.393, 6.17], [2.869, 3.189, 7.4], [10.075, 5.981, 10.59], [0.127, 3.354, 7.704], [1.974, 4.032, 12.967], [7.943, 5.652, 6.121], [7.91, 9.407, 5.301], [2.023, 7.011, 10.052], [6.96, 10.434, 7.481], [0.936, 9.465, 10.195], [5.672, 6.67, 7.765], [6.789, 10.482, 5.86], [5.194, 10.15, 5.62], [2.845, 1.397, 9.914], [1.422, 8.848, 12.774], [5.534, 3.272, 6.526], [8.086, 8.884, 11.25], [0.074, 8.82, 5.824], [6.182, 8.06, 8.46], [6.534, 6.389, 6.434], [7.602, 4.289, 5.249], [2.514, 9.981, 5.918], [3.943, 3.288, 6.171], [5.38, 0.577, 10.218], [9.007, 8.393, 6.027], [4.43, 6.89, 17.091], [3.984, 0.674, 7.776], [2.973, 6.073, 6.339], [8.116, 2.613, 7.152], [3.692, 1.853, 5.416], [7.673, 1.73, 11.275], [1.517, 4.334, 9.573], [9.042, 3.619, 8.0], [3.614, 4.779, 5.517], [7.008, 1.477, 5.216], [2.9, 4.613, 14.145], [8.846, 6.849, 5.474], [4.979, 5.666, 11.536], [6.9, 9.708, 12.004], [8.65, 8.45, 7.625], [5.913, 5.393, 8.733], [3.956, 0.371, 9.395], [0.433, 9.493, 16.346], [7.782, 3.29, 10.806], [0.584, 1.474, 13.636], [5.246, 4.867, 10.158], [7.9, 7.273, 11.164], [3.966, 4.106, 9.613], [7.038, 2.917, 5.986], [7.996, 9.596, 9.799], [1.665, 5.462, 7.09], [0.697, 0.836, 12.123], [-0.185, 6.249, 23.495], [5.709, 1.22, 12.909], [-0.373, 3.342, 17.985], [7.455, 7.99, 21.486], [4.735, 0.994, 21.682], [8.357, 4.475, 17.621], [7.499, 2.738, 23.441], [2.746, 0.819, 17.696], [-0.19, 2.749, 23.5], [6.066, 10.335, 14.736], [2.449, 8.154, 19.38], [5.98, 2.834, 16.375], [3.583, 4.337, 19.038], [-0.192, 9.751, 23.502], [6.207, 4.489, 23.068], [7.183, 8.128, 19.295], [8.157, 6.308, 19.85], [3.401, 5.586, 17.295], [1.848, 1.176, 14.588], [5.119, 0.156, 16.561], [7.455, 4.487, 21.483], [7.499, 9.735, 23.447], [4.734, 4.494, 21.678], [0.957, 8.0, 23.072], [-0.516, 0.997, 21.684], [1.75, 1.189, 19.402], [2.205, 8.006, 21.486], [-0.456, 2.392, 16.334], [0.803, 7.44, 18.364], [7.455, 0.986, 21.488], [4.734, 7.998, 21.68], [7.26, 1.514, 15.391], [-0.451, 9.279, 18.082], [-0.518, 7.999, 21.686], [3.619, 2.745, 21.967], [6.206, 7.99, 23.071], [6.306, 10.038, 19.16], [-0.199, 1.363, 18.832], [0.955, 0.999, 23.076], [7.504, 6.234, 23.441], [8.87, 2.744, 21.97], [3.687, 2.37, 19.856], [5.058, 2.743, 23.495], [2.25, 9.751, 23.446], [4.617, 2.418, 15.007], [8.621, 2.889, 19.777], [7.403, 4.537, 19.384], [1.114, 6.519, 16.619], [8.001, 0.928, 19.162], [6.491, 1.99, 18.303], [1.996, 7.481, 15.078], [4.75, 0.765, 18.506], [2.206, 4.497, 21.482], [2.256, 6.249, 23.436], [2.253, 2.752, 23.444], [8.872, 6.243, 21.969], [1.601, 3.228, 18.695], [5.526, 4.618, 19.051], [3.322, 6.299, 19.849], [8.868, 9.746, 21.973], [6.204, 0.989, 23.073], [4.43, 9.311, 14.138], [5.062, 6.243, 23.492], [3.622, 6.246, 21.964], [8.62, 0.228, 17.335], [-0.516, 4.494, 21.684], [0.775, 4.631, 16.802], [8.747, 9.607, 19.833], [0.96, 4.497, 23.07], [3.618, 9.747, 21.971], [5.057, 9.742, 23.499], [2.205, 1.003, 21.489], [9.955, 8.512, 14.355], [5.268, 3.651, 13.291], [2.77, 9.842, 15.794], [3.596, 9.884, 19.793], [2.878, 3.038, 10.336], [7.467, 8.979, 14.879], [2.428, 3.011, 16.088], [4.254, 3.005, 17.477], [6.434, 4.403, 15.267], [9.742, 0.783, 14.26], [9.284, 6.502, 13.22], [8.413, 8.04, 17.805], [3.573, 7.261, 13.494], [3.425, 8.127, 17.539], [1.069, 9.704, 19.392], [7.508, 6.49, 16.066], [2.954, 3.122, 12.052], [1.614, 5.332, 12.027], [8.946, 1.144, 15.826], [9.828, 6.838, 15.918]]}, "run_times": ["melt and quench of 2 cells with the learned potential PET-MAD, 64 runs (164 atoms): 2,437 to 4,564 s each on 4 vCPUs (AMD EPYC, Intel Xeon).", "r²SCAN relaxation, 128 runs (164 atoms): 139 to 1,220 s each on 16 vCPUs (AMD EPYC, Intel Xeon).", "HSE06 single point, 4 runs (164 atoms): 522 to 1,167 s each on 16 vCPUs (AMD EPYC, Intel Xeon)."]}